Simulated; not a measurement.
{"formula": "CaLaAl", "space_group": "R-3m", "property": "relaxed structure and formation energy", "method": {"name": "r²SCAN", "program": "dft", "known_error": "On alloys and other crystals with few anions or none in our tests, it missed measured formation enthalpies by 0.05 eV per atom and volumes by 1.5% on average. Its competing phases and elements may have used any of our builds. Put on one zero, their energies agreed within 0.13 meV per atom in nine of ten, but about one magnetic run in fifty ended in another state."}, "notes": ["A learned potential took the relaxation's first steps, and DFT finished it. No distortion of lower symmetry was looked for, except any that an order of spins or orbitals brings, so the crystal may be unstable against one.", "The hull is built from a list of measured and predicted phases of these elements, in the same method. Most of those were relaxed by a learned potential and then loosely by DFT, which in a few left the potential's cell as it was.", "The formation energy is relative to fcc Ca, double hcp La and fcc Al."], "caution": "Some of these results are doubtful; see the notes after them.", "structure": {"cell": {"a": 5.385, "c": 22.335}, "sites": [["Ca", "6c", 0, 0, 0.2036], ["La", "6c", 0, 0, 0.3735], ["Al", "6c", 0, 0, 0.0599]], "relaxed_in": "r²SCAN", "before_relaxation": {"source": "a calculated one from the Alexandria database", "space_group": "R-3m", "cell": {"a": 5.385, "c": 22.3}, "sites": [["Ca", "6c", 0, 0, 0.204], ["La", "6c", 0, 0, 0.3735], ["Al", "6c", 0, 0, 0.0601]]}}, "values": {"formation_energy_eV_per_atom": -0.272, "energy_above_hull_meV_per_atom": 56, "cohesive_energy_eV_per_atom": 3.47, "band_gap_eV": 0.0, "states_at_fermi_level_per_eV_per_atom": 0.15, "unenhanced_sommerfeld_coefficient_mJ_per_K2_per_mol_of_atoms": 0.34, "density_g_per_cm3": 3.66, "volume_Å3_per_atom": 31.17, "magnetic_order": "none", "dimensions_of_bonding": 3, "is_polar": false, "nearest_neighbours_Å": {"Al–Al": 2.68, "La–Al": 3.14, "Ca–Al": 3.21}, "neighbours": {"Ca": "4 Al (1 at 3.21 and 3 at 3.48 Å), 3 Ca at 3.52 Å and 4 La (3 at 3.70 and 1 at 3.80 Å)", "La": "3 Al at 3.14 Å, 3 La at 3.59 Å and 4 Ca (3 at 3.70 and 1 at 3.80 Å)", "Al": "1 Al at 2.68 Å, 3 La at 3.14 Å and 4 Ca (1 at 3.21 and 3 at 3.48 Å)"}, "lowest_mixture_of_other_formulas": [{"formula": "LaAl", "space_group": "Cmcm", "share_of_atoms": 0.667, "formation_energy_eV_per_atom": -0.466, "structure_is_from": "the Materials Project"}, {"formula": "Ca", "share_of_atoms": 0.333}], "energy_above_that_mixture_meV_per_atom": 38}, "notes_on_the_results": {"notes": ["The states at the Fermi level are averaged over about 0.1 eV. Its bands overlap so little that this average may be what gives it most of them, so they and the Sommerfeld coefficient are only rough.", "The crystal lies 56 meV per atom above another structure of this formula, one from OQMD in space group P6_3/mmc. That structure has a formation energy of −0.328 eV per atom and 30.1 Å³ per atom, and is listed with 6 atoms in its primitive cell. On its own mesh of k-points, that structure's gap is zero in r²SCAN.", "No lower state came from starting with parallel spins.", "It has no gap, as the valence and conduction bands overlap, by at least 0.03 eV.", "Its bands, in r²SCAN, touch or overlap only slightly, and that functional can close a real gap."]}, "run_times": {"relaxation_and_ground_state": ["The learned potential PET-MAD, first guess at the structure, which DFT may not use (6 atoms): 15 s on 4 vCPUs (AMD EPYC).", "r²SCAN single point, 5 runs (6 atoms): from 10 s (49 k-points, spin-polarised) to 19 s (500 k-points) on 4 vCPUs (Intel Xeon), summing to 64 s.", "r²SCAN relaxation (6 atoms, 196 k-points, 6 steps): 16 s on 4 vCPUs (Intel Xeon).", "r²SCAN single point with band energies, 4 runs (6 atoms, 196 k-points): from 11 s (bands at 11 k-points) to 29 s (bands at 90 k-points) on 4 vCPUs (Intel Xeon), summing to 65 s.", "r²SCAN single point with band energies (6 atoms, 196 k-points, bands at 526 k-points): 20 s on 16 vCPUs (Intel Xeon).", "Together these used 16 vCPU-minutes."]}}